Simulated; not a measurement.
{"formula": "Au2GeTe2", "space_group": "P2_1/c", "property": "electric field gradients and quadrupole couplings", "method": {"name": "r²SCAN+rVV10", "program": "dft", "known_error": "These runs use's own PAW data, which differ from the ground state's."}, "notes": ["The gradients are for atoms at rest. Vzz is the tensor's principal value of largest size. A coupling is the size of eQVzz/h, for the isotope's tabulated quadrupole moment Q (Stone, IAEA, INDC(NDS)-0833, 2021). A site's number counts its element's sites in the structure's order.", "Spin–orbit coupling is left out, which can move the gradients at and beside Au and Te. In our tests it moved some heavy elements' by next to nothing, and Bi's in Bi₂Se₃ by over half.", "The remaining notes are on the crystal's structure and ground state.", "Without spin–orbit coupling, a narrow gap in r²SCAN+rVV10 of a compound of Sb, Te, Hg or Tl can be too wide as well as too narrow."], "caution": "Some of these results are doubtful; see the notes after them.", "structure": {"cell": {"a": 9.604, "b": 7.667, "c": 7.869, "beta": 98.36}, "sites": [["Au", "4e", -0.0275, 0.0919, 0.1615], ["Au", "4e", 0.2734, 0.0594, 0.4774], ["Ge", "4e", 0.2162, 0.7533, 0.06], ["Te", "4e", 0.1732, 0.178, 0.7506], ["Te", "4e", 0.4116, 0.7998, 0.3423]], "relaxed_in": "r²SCAN+rVV10", "starting_structure": "a calculated one from the Alexandria database"}, "values": {"sites": {"Au1": {"Vzz_1e21_V_per_m2": -32.6, "asymmetry": 0.79, "Vzz_axis": "at 86° to its shortest bond (to Ge)", "isotope": "197Au", "quadrupole_coupling_size_MHz": 431, "highest_NQR_line_MHz": 237}, "Au2": {"Vzz_1e21_V_per_m2": 24.7, "asymmetry": 0.66, "Vzz_axis": "at 53° to its shortest bond (to Ge)", "isotope": "197Au", "quadrupole_coupling_size_MHz": 327, "highest_NQR_line_MHz": 175}, "Ge": {"Vzz_1e21_V_per_m2": 8.62, "asymmetry": 0.85, "isotope": "73Ge", "quadrupole_coupling_size_MHz": 40.8, "highest_NQR_line_MHz": 6.39}, "Te1": {"Vzz_1e21_V_per_m2": 15.5, "asymmetry": 1.0}, "Te2": {"Vzz_1e21_V_per_m2": -19.8, "asymmetry": 0.93}}}, "ground_state": {"method": "r²SCAN+rVV10", "program": "dft", "energy_above_hull_meV_per_atom": 109, "magnetic_order": "none"}, "notes_on_the_results": {"notes": ["By Löwdin's projections in the DFT code, Au1's d orbitals hold 9.71 electrons, and dxy + dx²−y² − (dxz + dyz)/2 − dz² is +0.09, with z along the axis of Vzz; Au2's d orbitals hold 9.66 electrons, and dxy + dx²−y² − (dxz + dyz)/2 − dz² is −0.10, with z along the axis of Vzz. These counts move charge from anions to cations, so they compare only between sites with like neighbours, and to about 0.03 electron. A positive imbalance makes Vzz more positive, but uneven p orbitals, which aren't counted, often outweigh it.", "The gradient at Au1 and Au2 is less sure than the known error says. Those of linear gold(I) were 11 to 38% too small, and those of square-planar gold(III) up to 1.9 mm/s off, most of all where the measured one is near zero.", "Where the asymmetry is near 1, Vzz's sign and axis say little.", "The remaining notes are on the crystal's structure and ground state.", "The crystal's relaxation moved far from the starting structure.", "The ground state's band edges weren't searched for again with spin–orbit coupling, so its gap with that may be too wide."]}, "run_times": {"this_property": ["r²SCAN+rVV10 single point with electric field gradients (20 atoms, 72 k-points): 39 s on 4 vCPUs (Intel Xeon).", "r²SCAN+rVV10 single point (20 atoms, 72 k-points): 56 s on 16 vCPUs (Intel Xeon).", "Together these used 18 vCPU-minutes."]}}